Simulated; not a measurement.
{"formula": "K3ScSb2", "space_group": "Ibam", "property": "orbital make-up of the electronic states", "method": {"name": "r²SCAN+rVV10, with Löwdin's projections of the states", "program": "our DFT code", "known_error": "In our tests on 61 crystals, our DFT code and VASP agreed within 0.05 eV on a centre and 1 point on a share nine times in ten, but another choice of orbitals often changes a share by 10 to 60% of itself, and typically moves a centre by 0.1 eV, or by 0.3 for an early metal's d and 0.7 for a metal's p."}, "notes": ["Our DFT code projects the states on free atoms' orbitals, made orthogonal by Löwdin's method, and our own script averages over energy, so counts and shares are approximate.", "A shell's centre is the mean energy of the middle 80% of its filled states, over all its element's atoms, and its marks are the means around their 10% and 90% points. Its count includes its share of the bonds, so a formally empty shell has one too.", "Energies are from the valence-band top, and states are counted down to −17 eV. A shell may have gaps between its marks, so its centre is a mean and needn't be a level. Weight in a distant band can pull a mark far out, and the centre too.", "The shares of the highest filled and the lowest empty state are means over any states that are degenerate with them. Those within 0.3 eV can differ, since a flatter band nearby can outweigh that state.", "The rest of the states lies in shells that aren't named, such as most elements' outer s, or in no orbital, as between the atoms. Most metals' empty p shells aren't projected on, so their neighbours' counts and shares take in part of that weight.", "The d shell of Sc is wide enough to take in part of the neighbours' states, so its weight in the filled states can be too high.", "These states are calculated without spin–orbit coupling, which would split Sb 5p.", "The remaining notes are on the crystal's structure and ground state.", "The gap in r²SCAN+rVV10 is typically 20 to 30% too narrow, by our tests."], "structure": {"cell": {"a": 8.259, "b": 15.762, "c": 7.222}, "sites": [["K", "4a", 0, 0, 0.25], ["K", "8j", 0.2102, 0.3168, 0], ["Sc", "4b", 0.5, 0, 0.25], ["Sb", "8j", 0.1934, 0.5998, 0]], "relaxed_in": "r²SCAN+rVV10", "starting_structure": "a calculated one from the Alexandria database"}, "values": {"filled_shells": {"K 3p": {"electrons_per_atom": 6.0, "centre_eV": -14.71, "lower_mark_eV": -14.8, "upper_mark_eV": -14.5}, "Sc 3d": {"electrons_per_atom": 1.7, "centre_eV": -1.06, "lower_mark_eV": null, "upper_mark_eV": -0.5}, "Sb 5s": {"electrons_per_atom": 1.7, "centre_eV": -7.99, "lower_mark_eV": -8.3, "upper_mark_eV": -7.6}, "Sb 5p": {"electrons_per_atom": 4.5, "centre_eV": -1.07, "lower_mark_eV": -2.0, "upper_mark_eV": -0.5}}, "shares_within_0.3_eV_of_the_valence_band_top_percent": {"Sb 5p": 91, "Sc 3d": 4, "the rest": 6}, "shares_within_0.3_eV_of_the_conduction_band_bottom_percent": {"Sc 3d": 77, "Sb 5p": 4, "Sb 5s": 1, "the rest": 18}, "shares_of_the_highest_filled_state_percent": {"Sb 5p": 96, "the rest": 4}, "shares_of_the_lowest_empty_state_percent": {"Sc 3d": 69, "the rest": 31}}, "ground_state": {"method": "r²SCAN+rVV10", "program": "our DFT code", "energy_above_hull_meV_per_atom": 0, "magnetic_order": "none"}, "notes_on_the_results": {"notes": ["Part of Sc 3d lies far down, among the s bands, which pull its lower mark down to −4.5 eV, so that isn't given as a value.", "The highest energy at which K 3p holds most of the states is −14.46 eV, and the next band begins 5.95 eV above that."]}, "run_times": {"this_property": ["Our DFT code, r²SCAN+rVV10 single point with density of states (12 atoms, 4×4×4 k-mesh, 9×9×9 k-mesh for the density of states): 54 s on 16 vCPUs (Intel Xeon)."]}}